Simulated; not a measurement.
{"formula": "Au7Ga3Sn", "space_group": "C2/m", "property": "Mössbauer parameters", "of": {"nucleus": "197Au"}, "method": {"name": "r²SCAN", "program": "dft", "known_error": "Those of linear gold(I) were 11 to 38% too small, and those of square-planar gold(III) up to 1.9 mm/s off, most of all where the measured one is near zero."}, "notes": ["Spin–orbit coupling is left out, which can move the gradients at and beside Au and Sn. In our tests it moved some heavy elements' by next to nothing, and Bi's in Bi₂Se₃ by over half.", "The line was fitted to shifts from −1.47 to +2.45 mm/s, so one outside that range may be further off."], "structure": {"cell": {"a": 8.821, "b": 8.11, "c": 6.064, "beta": 101.94}, "sites": [["Au", "2a", 0, 0, 0], ["Au", "4i", 0.2891, 0, 0.7822], ["Au", "8j", 0.2235, 0.3286, 0.7227], ["Ga", "2d", 0, 0.5, 0.5], ["Ga", "4g", 0, 0.3108, 0], ["Sn", "2c", 0, 0, 0.5]], "relaxed_in": "r²SCAN", "starting_structure": "a calculated one from the Alexandria database"}, "values": {"sites": {"Au1": {"isomer_shift_mm_per_s": null, "quadrupole_splitting_mm_per_s": 1.33, "Vzz_1e21_V_per_m2": 12.2, "asymmetry": 0.45, "Vzz_axis": "at 90° to its shortest bond (to Ga)"}, "Au2": {"isomer_shift_mm_per_s": null, "quadrupole_splitting_mm_per_s": 2.14, "Vzz_1e21_V_per_m2": 18.3, "asymmetry": 0.79, "Vzz_axis": "at 86° to its shortest bond (to Ga)"}, "Au3": {"isomer_shift_mm_per_s": null, "quadrupole_splitting_mm_per_s": -1.99, "Vzz_1e21_V_per_m2": -17.5, "asymmetry": 0.66, "Vzz_axis": "towards a neighbouring Au"}}}, "ground_state": {"method": "r²SCAN", "program": "dft", "energy_above_hull_meV_per_atom": 109, "magnetic_order": "none"}, "notes_on_the_results": {"notes": ["The parameters are for atoms at rest. Velocities are for the γ ray of 77.3 keV. The splitting has the sign of eQVzz, for the ground level's tabulated quadrupole moment Q of +547 mb (Stone, IAEA, INDC(NDS)-0833, 2021). A site's number counts its element's sites in the structure's order.", "At Au1 the isomer shift comes out as +2.75 mm/s.", "At Au2 the isomer shift comes out as +3.09 mm/s.", "At Au3 the isomer shift comes out as +1.95 mm/s.", "By Löwdin's projections in the DFT code, Au1's d orbitals hold 9.67 electrons, and dxy + dx²−y² − (dxz + dyz)/2 − dz² is −0.04, with z along the axis of Vzz; Au2's d orbitals hold 9.63 electrons, and dxy + dx²−y² − (dxz + dyz)/2 − dz² is −0.11, with z along the axis of Vzz; Au3's d orbitals hold 9.68 electrons, and dxy + dx²−y² − (dxz + dyz)/2 − dz² is +0.04, with z along the axis of Vzz. These counts move charge from anions to cations, so they compare only between sites with like neighbours, and to about 0.03 electron. A positive imbalance makes Vzz more positive, but uneven p orbitals, which aren't counted, often outweigh it.", "The isomer shift is against a source in Pt, from the density at the nucleus by a straight line that is fitted to the measured shifts of 12 sites. It misses those by nearly a fifth of their range, so the shift isn't given as a value."]}, "run_times": {"this_property": ["r²SCAN single point with electric field gradients (11 atoms, 864 k-points): 55 s on 16 vCPUs (Intel Xeon).", "r²SCAN single point with electric field gradients on a coarser k-mesh as a check (11 atoms, 420 k-points): 1.8 min on 4 vCPUs (Intel Xeon).", "r²SCAN single point (11 atoms, 420 k-points): 28 s on 16 vCPUs (Intel Xeon).", "Together these used 29 vCPU-minutes."]}}